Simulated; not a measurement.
{"material": "amorphous Zr₅₀N₃₅Ta₁₀Si₅", "nominal_atomic_percent": {"N": 35.0, "Si": 5.0, "Ta": 10.0, "Zr": 50.0}, "how_its_cells_were_made": "The learned potential PET-MAD-S 1.6 cooled 6 melts of about 100 atoms (starting temperature 4000 to 4400 K) at 90 to 260 K/ps, with its pressure corrected to DFT's, to 45% of their starting temperature, and then to 300 K in a few ps. VASP, in r²SCAN at one k-point, without spin, then relaxed each glass's atoms and volume at 0 K. Springs keep nitrogen atoms from pairing while a cell is hot, so a real melt might lose that nitrogen as gas. So fast a quench leaves more disorder than a real glass has, and the composition may really crystallise or unmix. A quench can leave far fewer Si–N bonds than a sputtered film has.", "cells": 6, "density": {"method": "The volume that VASP's r²SCAN gave after the learned potential's quench.", "known_error": "Against 31 measured amorphous metals it was 3% high on average, and its root-mean-square error in a change was 9%.", "g_per_cm3": 7.46}, "resistivity": {"method": "Calculated by the Kubo–Greenwood formula, in r²SCAN without spin, by our plane-wave PAW DFT code, at 500 eV on a shifted 3×3×3 mesh. The formula's delta function is broadened to a half-width of 0.1 eV at 1/e of its height. The cells' conductivities are averaged over the axes and then over the cells. The structure is VASP's relaxed one, with no thermal motion, so the temperature enters only by the Fermi function. Spin–orbit coupling, localisation beyond the cell, and a real sample's impurities, voids and surfaces are left out.", "known_error": "It narrowly missed our bar on 93 measured amorphous metals with under 40% of Mn, Fe and Co. It was about 10% low on average, and the root-mean-square error of the logarithm was 26% (32% among films), against 53% for one constant. By a split made afterwards, the 71 that are based on transition metals give 21% against 28%, with 83% of clearly different pairs in the right order, where our bar is 85%. All ten that measure over 300 µΩ cm came out at 0.4 to 0.7 of that. Only one of the 93 held nitrogen, and none was a boride or phosphide of an early transition metal.", "numerical_tests": "In tests on other cells, a 4×4×4 mesh moved seven resistivities by −2 to +7%. In PBEsol, 200 atoms moved three glasses' by about 1%, and raised a better conductor's by 19%. Our own sum on VASP's matrix elements agreed within 3% in three cells, in r²SCAN and PBEsol.", "cautions": ["Some of these results are doubtful; see the notes after them."], "at_300_k_microohm_cm": 280.0, "its_standard_error_over_the_cells": 7.0, "by_cell_microohm_cm": {"1": 290.0, "2": 260.0, "3": 290.0, "4": 267.0, "5": 275.0, "6": 307.0}, "at_other_broadenings_microohm_cm": {"0.05 eV": 307.0, "0.2 eV": 259.0, "0.4 eV": 242.0}, "notes_on_the_results": {"cautions": ["In cells 1, 3, 5 and 6, the program found no broadening at which the conductivity is level at 300 K.", "The ten checked alloys that were calculated at over 200 µΩ cm came out at 0.5 to 1.4 of their measured values, and mostly too low."]}}, "thermal_conductivity": {"method": "The electrons' part is from the same Kubo–Greenwood sums, in r²SCAN without spin, by our plane-wave PAW DFT code. The vibrations' part is by the harmonic theory of Allen and Feldman, in r²SCAN without spin, by our plane-wave PAW DFT code. That relaxed the atoms of cells 1 and 2 again, and found the force constants by perturbation theory, at 500 eV and Γ with the levels smeared by 0.2 eV. They were interpolated to 4×4×4 wavevectors, and the theory's delta function was given a standard deviation of 0.72 to 0.74 meV. The structure is frozen at every temperature. Anharmonicity and the long free paths of sound waves are left out.", "known_error": "It failed our check on 17 totals from laboratories, with a root-mean-square error of the logarithm of 44%, against 42% for a guess from one resistivity for all. Without one paper's three Fe–Sn films, whose values are indirect, those are 27 and 39%. By a split made afterwards, the seven non-magnetic ones, all bulk glasses of Zr or Pd, give 9 and 15%, but are too few to judge by. The electrons' part has the resistivity's error. In five non-magnetic glasses the vibrations' part was 0.4 to 0.8 of what the measured total leaves after the Wiedemann–Franz law. Only room temperature was compared.", "total_at_300_k_w_per_m_k": 3.21, "electrons_part_at_300_k_w_per_m_k": 2.68, "their_lorenz_number_v2_per_k2": 2.5e-08, "vibrations_part_at_300_k_w_per_m_k": 0.54, "total_by_temperature_w_per_m_k": {"100 K": 1.26, "150 K": 1.77, "200 K": 2.25, "250 K": 2.73, "300 K": 3.21, "400 K": 4.18, "500 K": 5.17, "600 K": 6.19}}, "thermopower": {"method": "The same Kubo–Greenwood sums, in r²SCAN without spin, by our plane-wave PAW DFT code.", "known_error": "It isn't converged in the mesh or the broadening, and halving or doubling that flipped its sign in about a third of 270 alloys. In three papers' nine glasses, eight of them based on Ca or Ga, its sign was right, and its root-mean-square error was 4 µV/K, against 6 for guessing zero. It didn't follow their changes with composition.", "at_300_k_microvolt_per_k": 3.4, "its_standard_error_over_the_cells": 2.0, "at_other_broadenings_microvolt_per_k": {"0.05 eV": 2.5, "0.2 eV": 1.3}}, "density_of_states": {"method": "Our sums over the same levels, in r²SCAN without spin, by our plane-wave PAW DFT code, each broadened by exp(−x²/s²) with s = 0.15 eV, and counting both spins.", "known_error": "It wasn't checked against measurements. A measured Sommerfeld coefficient is larger than the bare one, by the electrons' coupling to vibrations and spins.", "at_the_fermi_level_per_ev_and_atom": 0.43, "bare_sommerfeld_coefficient_mj_per_k2_and_mole_of_atoms": 1.0, "by_depth_below_the_fermi_level_per_ev_and_atom": {"0.5 eV": 0.57, "1 eV": 0.63, "1.5 eV": 0.59, "2 eV": 0.4, "2.5 eV": 0.29, "3 eV": 0.31, "3.5 eV": 0.4, "4 eV": 0.59, "4.5 eV": 0.81, "5 eV": 0.84, "5.5 eV": 0.72, "6 eV": 0.56, "6.5 eV": 0.31, "7 eV": 0.08, "7.5 eV": 0.01, "8 eV": 0.05}}, "thermodynamics": {"method": "Our harmonic sums over the modes of cells 1 and 2, in r²SCAN without spin, by our plane-wave PAW DFT code, at constant volume and with no part for electrons or spins.", "known_error": "They weren't checked against measurements. They leave out anharmonicity, expansion, the glass transition and the configurational entropy.", "heat_capacity_j_per_g_k": {"100 K": 0.154, "150 K": 0.215, "200 K": 0.255, "250 K": 0.282, "300 K": 0.3, "400 K": 0.322, "500 K": 0.333, "600 K": 0.34}, "vibrational_entropy_at_300_k_j_per_k_and_mole_of_atoms": 25.0, "zero_point_energy_mev_per_atom": 51.4}, "notes_on_the_results": {"remarks": ["2 of the 6 melts showed Bragg peaks at first, and ended amorphous only when cooled again, faster."]}, "run_times": ["r²SCAN ground state and Kubo–Greenwood sums in our DFT code, 6 runs (98 to 102 atoms): 162 to 218 s each on 16 vCPUs (AMD EPYC).", "r²SCAN relaxation, perturbation theory and Allen–Feldman sums in our DFT code, 2 runs (98 to 102 atoms): 483 to 774 s each on 16 vCPUs (AMD EPYC)."]}